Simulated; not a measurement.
{"formula": "CaIrO3", "space_group": "Pnma", "property": "orbital make-up of the electronic states", "method": {"name": "r²SCAN, with Löwdin's projections of the states", "program": "our DFT code", "known_error": "In our tests on 61 crystals, our DFT code and VASP agreed within 0.05 eV on a centre and 1 point on a share nine times in ten, but another choice of orbitals often changes a share by 10 to 60% of itself, and typically moves a centre by 0.1 eV, or by 0.3 for an early metal's d and 0.7 for a metal's p."}, "notes": ["Our DFT code projects the states on free atoms' orbitals, made orthogonal by Löwdin's method, and our own script averages over energy, so counts and shares are approximate.", "A shell's centre is the mean energy of the middle 80% of its filled states, over all its element's atoms, and its marks are the means around their 10% and 90% points. Its count includes its share of the bonds, so a formally empty shell has one too.", "What a shell has below the lowest energy that is counted, as in the 2s bands of N, O and F, is left out, so its count can be short.", "Energies are from the Fermi level, and states are counted down to −12 eV. A shell may have gaps between its marks, so its centre is a mean and needn't be a level. Weight in a distant band can pull a mark far out, and the centre too.", "Densities of states are of both spins, and are converged to about 5%, except beside narrow peaks and in dips. Those at the Fermi level are averaged over about 0.1 eV, so beside a steep edge they take in its tail.", "The rest of the states lies in shells that aren't named, such as most elements' outer s, or in no orbital, as between the atoms. Most metals' empty p shells aren't projected on, so their neighbours' counts and shares take in part of that weight.", "The empty d shell of Ca is projected on for the shares, and not for the counts.", "The d shell of Ca is wide enough to take in part of the neighbours' states, so its weight at the Fermi level can be too high.", "These states are calculated without spin–orbit coupling, which would split Ir 5d.", "The remaining notes are on the crystal's structure and ground state.", "A real form can lie above another if it is made at high pressure or temperature. DFT can also misrank two forms, as r²SCAN puts rutile above anatase, and hcp Co above bcc.", "Without a U, r²SCAN can turn an insulating oxide or halide with moments into a metal.", "r²SCAN can give a metal moments that are too large, or that the real one lacks, and can choose the wrong order."], "caution": "The crystal's structure or ground state is in some doubt; see the notes after the results.", "structure": {"cell": {"a": 5.632, "b": 7.657, "c": 5.296}, "sites": [["Ca", "4c", 0.0653, 0.25, 0.4797], ["Ir", "4a", 0, 0, 0], ["O", "4c", 0.4593, 0.25, 0.6083], ["O", "8d", 0.1965, 0.5531, 0.6899]], "relaxed_in": "r²SCAN", "starting_structure": "a calculated one from the Materials Project"}, "values": {"filled_shells": {"Ir 5d": {"electrons_per_atom": 6.8, "centre_eV": -3.58, "lower_mark_eV": -7.2, "upper_mark_eV": -0.4}, "O 2p": {"electrons_per_atom": 5.0, "centre_eV": -4.31, "lower_mark_eV": -7.1, "upper_mark_eV": -1.5}}, "states_at_the_fermi_level_per_eV_per_atom": 0.32, "mean_states_per_eV_per_atom_in_ranges_from_the_fermi_level": {"−1.5 to 0 eV": 0.59, "−0.3 to 0 eV": 0.59, "0 to 0.3 eV": 0.23, "0 to 1.5 eV": 0.13}, "shares_at_the_fermi_level_percent": {"Ir 5d": 58, "O 2p": 37, "Ca 3d": 2, "the rest": 3}, "states_at_the_fermi_level_per_eV_per_atom_of_its_element": {"Ca 3d": 0.028, "Ir 5d": 0.94, "O 2p": 0.2}}, "ground_state": {"method": "r²SCAN", "program": "our DFT code", "energy_above_hull_meV_per_atom": 39, "magnetic_order": "ferromagnetic"}, "notes_on_the_results": {"notes": ["Within 1.5 eV of the Fermi level the density of states, per eV and atom and averaged over about 0.1 eV, is highest (0.90) at −0.35 eV. It stays above half of that from −1.18 to −0.08 eV. Unaveraged, it is under 0.002, as in a gap or a very light band, from about +1.07 to +1.67 eV.", "The remaining notes are on the crystal's structure and ground state.", "The crystal lies 39 meV per atom above another structure of this formula, a measured one (COD 9010357) in space group Cmcm.", "The moments vanish in a run with spin–orbit coupling, so the magnetic order that is given may exist only without it."]}, "run_times": {"this_property": ["Our DFT code, r²SCAN single point with density of states, 2 runs (20 atoms, 245 k-points, 1,404-point k-mesh for the density of states, spin-polarised): 59 to 70 s each on 16 vCPUs (AMD EPYC).", "Of these, the runs added for the analysis of the shells used 16 vCPU-minutes.", "Of these, the runs added for the analysis of the Fermi level used 19 vCPU-minutes."]}}